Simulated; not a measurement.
{"material": "amorphous SiO₂/largely crystalline HfO₂ with an oxide layer of 75% Al and 25% Sn", "family": "dipole layers between amorphous silica and largely crystalline hafnia", "design": {"dopant": "Sn", "codopant": "Al", "share": 75}, "added_cations_1e14_per_cm2": {"Al": 5.44, "Sn": 1.81}, "method": "Learned potentials made this structure. NEP89 quenched the two films, and PET-MAD relaxed them, and then, with every mass set to 25 u, melted the middle of the stack at 5000 K, held it at 3200 K for 4.5 ps, cooled it to 1400 K in 9 ps and then to 100 K, and relaxed it. r²SCAN at 500 eV (PAW, Γ point, dipole correction) then relaxed it for up to 12 steps, towards 0.12 eV/Å. Atoms tagged 0 stayed where the potentials put them, and those tagged 2 moved as one body. The undoped stacks' and crystalline oxides' values were calculated beforehand in the DFT code, with the same PAW files. A threshold shift is the vacuum step of a blank, which is the same stack with a layer of HfO₂, less this stack's.", "check_against_measurements": "This method missed its check: for six elements, differences between mean shifts were 0.32 V off, where 0.25 was allowed and predicting no change gives 0.44. That supports a large change's direction, and not its size. The other quantities are unchecked. Measured with Al alone, in other stacks: +40 mV for each 10¹⁴/cm² (Suarez-Segovia et al., IEEE Electron Device Letters), and +0.12 V for 0.56 nm of its oxide (Zheng et al., IEEE Transactions on Electron Devices, 2022). No measured shift was compared for Sn.", "limits": "There is no silicon channel, gate metal or fixed charge, and the layer was put at the interface by hand. The potentials have no explicit long-range electrostatics. PET-MAD's energies favour large dipoles more than r²SCAN's do, so it probably exaggerates differences between layers. The slab's free faces can set its gap. The melt's height is fixed by an assumed volume for each oxide, which the added thickness mostly repeats.", "note": "This is one small glass. Its step scatters from glass to glass by 0.6 to 1.2 V, depending on the layer, so only the mean of many is a prediction. A state's shares are as the DFT code divides it among the atoms, and another division would give other shares.", "zero_of_the_shifts": "The blank only adds HfO₂ to HfO₂, which should shift nothing, yet its vacuum step lies 0.26 ± 0.05 V from that of the stack with no layer, for an unknown cause. So the zero of these shifts is unsure by about that much, and those from the blank were mostly more negative than the measured ones. This layer's mean shift is negative from the blank and positive from the stack with no layer, so the calculation doesn't show which way it moves a threshold.", "threshold_shift_of_all_cells_V": {"mean": -0.05, "standard_error": 0.076, "cells": 117, "mean_from_the_stack_with_no_layer": 0.253}, "r2SCAN": {"vacuum_step_hafnia_less_silica_eV": -1.816, "slab_gap_eV": 3.481, "highest_filled_state_shares": {"O": 0.95, "Si": 0.0, "Hf": 0.05, "Al": 0.01, "Sn": 0.0}, "lowest_empty_state_shares": {"O": 0.59, "Si": 0.03, "Hf": 0.07, "Al": 0.03, "Sn": 0.27}, "threshold_shift_V": 0.141, "largest_force_left_eV_per_angstrom": 0.045, "dopants": {"Al": {"effective_coordination_number": 4.03, "oxygen_bond_angstrom": 1.765, "share_of_its_oxygens_on_Si": 0.43, "share_of_its_oxygens_on_Hf": 0.43}, "Sn": {"effective_coordination_number": 4.3, "oxygen_bond_angstrom": 1.98, "share_of_its_oxygens_on_Si": 0.44, "share_of_its_oxygens_on_Hf": 0.33}}, "Si_O_Si_bridges": 41, "oxygens_on_one_Si": 14, "O_O_bonds": 0}, "structure_from_the_learned_potentials": {"cell_angstrom": [10.5, 10.5, 29.0], "elements": "O O O Si O O O Si Si Si O O O O Si O O O O O O O O O O Si Si O O O Si Si O Si O O Si O O O Si Si Si O Si O O Si O O O O O O O O Si O Si O O Si Si O Si O Si Si O Si O O O Hf O O Hf O O Hf O O O Hf O O Hf Hf Hf O O Hf Hf O O O Hf Hf O O O O O O O Hf O Hf Hf Hf O O O O O O O Hf O O Hf O O Hf O Hf O O O Hf Hf O Hf O O O O O O O O Hf Hf O O Al Sn Al Al Al O O O O O O O Sn O Al O O Al O O", "tags": "100111011010110110000010100110101110001000001010011100100010110000110111221221111112122221112211212222122111121212221111221121111111212112222121111111111111111111111", "positions_angstrom": [[9.319, 9.6, 11.603], [8.244, 7.063, 5.281], [1.873, 1.411, 7.1], [0.848, 1.093, 14.331], [0.821, 2.405, 10.428], [2.35, 6.495, 10.329], [1.326, 9.439, 7.37], [7.229, 6.377, 11.003], [9.856, 2.534, 9.771], [7.905, 9.722, 8.577], [7.02, 3.028, 12.464], [9.821, 8.393, 6.559], [6.3, 7.615, 10.668], [0.802, 10.165, 15.194], [4.308, 3.884, 6.49], [3.091, 0.455, 12.178], [5.275, 3.479, 10.549], [9.495, 9.501, 8.906], [7.973, 9.884, 5.366], [5.726, 4.216, 5.766], [7.394, 2.097, 5.634], [3.8, 10.243, 7.595], [5.726, 7.082, 16.73], [7.485, 3.846, 7.683], [7.524, 5.887, 9.508], [7.238, 3.66, 6.07], [0.405, 1.994, 6.85], [9.002, 1.596, 10.829], [6.366, 5.426, 11.933], [1.698, 5.361, 7.836], [3.592, 0.464, 13.736], [2.68, 9.256, 8.217], [2.795, 3.996, 10.218], [3.207, 9.733, 11.133], [8.197, 0.673, 13.373], [7.784, 0.582, 7.696], [1.443, 4.853, 6.306], [3.001, 4.612, 5.795], [10.067, 5.904, 19.603], [8.394, 4.509, 5.291], [8.338, 4.94, 8.541], [3.43, 1.327, 7.49], [1.965, 6.646, 8.776], [0.536, 7.417, 8.832], [6.203, 9.162, 11.041], [4.382, 4.26, 8.094], [9.148, 3.985, 9.602], [0.031, 8.687, 7.962], [7.431, 8.528, 7.538], [2.355, 9.751, 9.752], [2.034, 3.276, 12.659], [2.82, 5.973, 12.902], [0.649, 3.451, 6.213], [0.347, 5.81, 5.502], [7.128, 9.927, 9.95], [4.195, 2.248, 6.402], [9.213, 5.822, 5.818], [9.158, 5.789, 7.444], [5.748, 3.944, 12.035], [9.852, 1.128, 5.97], [0.56, 7.161, 12.355], [1.552, 3.615, 11.186], [8.248, 0.815, 6.142], [3.086, 7.684, 8.157], [8.273, 8.459, 6.123], [10.147, 2.132, 8.245], [2.165, 6.968, 11.869], [4.078, 3.414, 9.462], [3.798, 1.894, 8.962], [9.346, 0.625, 12.086], [2.766, 8.442, 11.98], [4.744, 9.691, 10.697], [9.129, 1.166, 21.443], [5.205, 10.002, 22.144], [7.211, 2.512, 15.826], [3.932, 2.86, 23.341], [5.404, 6.323, 21.831], [2.451, 1.427, 14.463], [9.537, 7.984, 21.053], [8.858, 4.277, 18.925], [4.973, 4.307, 16.932], [1.78, 6.776, 20.046], [8.822, 9.886, 19.803], [2.825, 7.885, 23.088], [7.824, 6.067, 18.411], [1.037, 4.536, 21.648], [5.298, 2.79, 21.801], [7.759, 1.123, 22.979], [0.367, 6.532, 21.631], [9.116, 8.503, 14.056], [1.086, 10.004, 19.734], [3.188, 3.386, 16.804], [2.585, 4.539, 22.95], [3.386, 9.84, 23.536], [8.916, 3.935, 21.036], [7.183, 7.184, 20.787], [10.466, 2.734, 21.908], [8.092, 0.438, 18.351], [6.004, 8.271, 22.633], [6.853, 6.11, 23.328], [3.791, 4.443, 21.305], [6.319, 4.508, 21.424], [4.939, 6.166, 19.734], [8.719, 9.644, 22.941], [1.13, 8.48, 22.178], [0.914, 6.542, 18.053], [4.496, 1.919, 16.546], [4.32, 0.613, 18.214], [8.443, 7.772, 19.273], [7.98, 7.744, 22.502], [7.303, 9.475, 15.604], [9.128, 2.793, 23.461], [10.184, 4.91, 17.226], [1.454, 2.869, 23.513], [1.555, 6.294, 23.392], [1.109, 0.877, 21.973], [10.345, 2.212, 14.903], [5.862, 5.716, 18.107], [9.952, 5.07, 14.131], [1.267, 2.636, 17.065], [10.216, 9.973, 21.38], [3.858, 7.913, 21.43], [4.321, 9.793, 19.727], [0.656, 1.248, 18.341], [6.142, 0.18, 23.719], [2.424, 4.039, 19.788], [9.749, 0.03, 17.23], [9.232, 2.174, 18.562], [2.535, 7.968, 17.967], [2.649, 8.668, 19.812], [9.898, 8.878, 15.976], [7.199, 9.016, 18.157], [7.891, 4.436, 22.826], [6.98, 3.802, 18.346], [6.422, 1.061, 21.414], [1.063, 7.754, 16.006], [0.447, 4.779, 11.293], [6.652, 2.875, 23.309], [9.283, 6.169, 22.838], [3.808, 1.063, 21.465], [4.01, 6.151, 23.35], [2.594, 9.193, 16.214], [2.684, 1.259, 23.112], [2.345, 0.225, 17.541], [2.325, 4.298, 15.186], [10.094, 5.575, 12.511], [0.278, 4.001, 15.55], [3.037, 4.381, 13.521], [6.073, 2.799, 17.139], [9.61, 8.142, 12.392], [5.118, 0.955, 13.835], [4.6, 9.598, 16.911], [6.255, 1.274, 18.238], [0.951, 2.654, 19.903], [0.271, 0.827, 12.832], [4.696, 3.871, 13.258], [3.442, 9.526, 14.466], [6.734, 1.993, 14.055], [9.834, 7.87, 17.767], [7.621, 9.503, 13.908], [3.514, 2.636, 18.902], [6.59, 9.206, 12.592], [6.142, 8.738, 16.739], [2.338, 4.965, 18.05], [8.664, 6.657, 11.85]]}, "structure_after_r2SCAN": {"cell_angstrom": [10.5, 10.5, 29.0], "elements": "O O O Si O O O Si Si Si O O O O Si O O O O O O O O O O Si Si O O O Si Si O Si O O Si O O O Si Si Si O Si O O Si O O O O O O O O Si O Si O O Si Si O Si O Si Si O Si O O O Hf O O Hf O O Hf O O O Hf O O Hf Hf Hf O O Hf Hf O O O Hf Hf O O O O O O O Hf O Hf Hf Hf O O O O O O O Hf O O Hf O O Hf O Hf O O O Hf Hf O Hf O O O O O O O O Hf Hf O O Al Sn Al Al Al O O O O O O O Sn O Al O O Al O O", "tags": "100111011010110110000010100110101110001000001010011100100010110000110111221221111112122221112211212222122111121212221111221121111111212112222121111111111111111111111", "positions_angstrom": [[9.378, 9.653, 11.629], [8.244, 7.063, 5.281], [1.873, 1.411, 7.1], [0.912, 1.318, 14.231], [0.841, 2.45, 10.41], [2.356, 6.536, 10.329], [1.326, 9.439, 7.37], [7.283, 6.398, 11.004], [9.874, 2.562, 9.757], [7.905, 9.722, 8.577], [7.039, 3.007, 12.447], [9.821, 8.393, 6.559], [6.344, 7.636, 10.736], [0.794, 10.422, 15.136], [4.308, 3.884, 6.49], [3.224, 0.543, 12.108], [5.302, 3.487, 10.533], [9.495, 9.501, 8.906], [7.973, 9.884, 5.366], [5.726, 4.216, 5.766], [7.394, 2.097, 5.634], [3.8, 10.243, 7.595], [5.748, 7.515, 16.655], [7.485, 3.846, 7.683], [7.546, 5.921, 9.5], [7.238, 3.66, 6.07], [0.405, 1.994, 6.85], [9.015, 1.628, 10.8], [6.458, 5.409, 11.923], [1.698, 5.361, 7.836], [3.663, 0.557, 13.682], [2.68, 9.256, 8.217], [2.82, 4.03, 10.199], [3.223, 9.79, 11.091], [8.278, 0.764, 13.357], [7.784, 0.582, 7.696], [1.443, 4.853, 6.306], [3.001, 4.612, 5.795], [10.112, 6.284, 19.532], [8.394, 4.509, 5.291], [8.338, 4.94, 8.541], [3.43, 1.327, 7.49], [1.965, 6.646, 8.776], [0.536, 7.417, 8.832], [6.198, 9.194, 11.021], [4.382, 4.26, 8.094], [9.166, 4.011, 9.598], [0.031, 8.687, 7.962], [7.431, 8.528, 7.538], [2.338, 9.799, 9.733], [2.067, 3.346, 12.635], [2.912, 6.064, 12.848], [0.649, 3.451, 6.213], [0.347, 5.81, 5.502], [7.139, 9.946, 9.949], [4.195, 2.248, 6.402], [9.213, 5.822, 5.818], [9.158, 5.789, 7.444], [5.791, 3.949, 12.013], [9.852, 1.128, 5.97], [0.593, 7.212, 12.365], [1.572, 3.661, 11.161], [8.248, 0.815, 6.142], [3.086, 7.684, 8.157], [8.273, 8.459, 6.123], [10.147, 2.132, 8.245], [2.191, 7.048, 11.855], [4.096, 3.413, 9.458], [3.798, 1.894, 8.962], [9.399, 0.694, 12.062], [2.735, 8.542, 11.97], [4.732, 9.628, 10.595], [9.071, 1.646, 21.362], [5.147, 10.482, 22.062], [7.25, 2.702, 15.83], [3.873, 3.34, 23.26], [5.346, 6.803, 21.75], [2.53, 1.534, 14.394], [9.476, 8.463, 20.948], [8.867, 4.736, 18.834], [4.992, 4.749, 16.822], [1.752, 7.257, 19.988], [8.797, 10.406, 19.686], [2.766, 8.366, 23.006], [7.817, 6.525, 18.416], [0.979, 5.016, 21.567], [5.24, 3.27, 21.72], [7.7, 1.603, 22.898], [0.309, 7.012, 21.55], [9.097, 8.602, 14.068], [1.041, 10.464, 19.658], [3.207, 3.847, 16.779], [2.526, 5.019, 22.869], [3.327, 10.32, 23.455], [8.858, 4.404, 20.96], [7.108, 7.689, 20.71], [10.408, 3.214, 21.827], [8.054, 0.942, 18.224], [5.946, 8.751, 22.552], [6.795, 6.59, 23.247], [3.733, 4.923, 21.224], [6.261, 4.988, 21.343], [4.918, 6.609, 19.633], [8.66, 10.124, 22.86], [1.072, 8.961, 22.097], [0.888, 6.971, 17.975], [4.482, 2.362, 16.483], [4.285, 1.063, 18.143], [8.334, 8.302, 19.2], [7.922, 8.225, 22.421], [7.327, 9.826, 15.529], [9.069, 3.273, 23.379], [10.161, 5.289, 17.141], [1.396, 3.349, 23.432], [1.497, 6.774, 23.311], [1.05, 1.357, 21.891], [10.432, 2.458, 14.783], [5.87, 6.145, 18.024], [9.916, 5.215, 14.105], [1.27, 3.025, 17.007], [10.158, 10.453, 21.298], [3.8, 8.393, 21.348], [4.291, 10.253, 19.666], [0.618, 1.636, 18.282], [6.084, 0.66, 23.638], [2.36, 4.508, 19.722], [9.727, 0.448, 17.134], [9.222, 2.614, 18.46], [2.55, 8.38, 17.906], [2.626, 9.127, 19.727], [9.85, 9.23, 15.95], [7.125, 9.517, 18.085], [7.833, 4.916, 22.745], [7.001, 4.257, 18.2], [6.364, 1.542, 21.333], [1.011, 8.08, 16.026], [0.465, 4.821, 11.276], [6.594, 3.355, 23.228], [9.225, 6.649, 22.757], [3.75, 1.544, 21.384], [3.952, 6.631, 23.269], [2.568, 9.555, 16.169], [2.626, 1.739, 23.03], [2.322, 0.628, 17.48], [2.325, 4.54, 15.093], [10.12, 5.643, 12.474], [0.295, 4.234, 15.537], [3.084, 4.472, 13.458], [6.066, 3.225, 17.054], [9.648, 8.196, 12.428], [5.183, 1.03, 13.883], [4.585, 10.059, 16.832], [6.202, 1.763, 18.23], [0.896, 3.118, 19.824], [0.338, 0.965, 12.753], [4.729, 3.922, 13.227], [3.462, 9.626, 14.414], [6.806, 2.054, 14.09], [9.777, 8.296, 17.752], [7.633, 9.621, 13.842], [3.468, 3.095, 18.842], [6.548, 9.357, 12.57], [6.106, 9.176, 16.662], [2.312, 5.411, 17.971], [8.708, 6.72, 11.839]]}, "run_times": ["melt and quench of 2 cells with the learned potential PET-MAD, 64 runs (165 atoms): 2,051 to 6,573 s each on 4 vCPUs (AMD EPYC, Intel Xeon).", "r²SCAN relaxation, 127 runs (165 atoms): 98 to 1,062 s each on 16 vCPUs (AMD EPYC, Intel Xeon).", "HSE06 single point, 3 runs (165 atoms): 389 to 684 s each on 16 vCPUs (AMD EPYC)."]}